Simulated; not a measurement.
{"material": "amorphous Al₃₈Nb₃₀Mg₁₈Hf₁₄ oxide", "family": "amorphous high-κ oxides", "design": {"base": "Al", "second": "Mg", "second_percent": 18, "third": "Nb", "third_percent": 30, "fourth": "Hf", "fourth_percent": 14, "nitrogen": 0}, "nominal_atomic_percent": {"Al": 13.67, "Hf": 5.04, "Mg": 6.47, "Nb": 10.79, "O": 64.03}, "method": "One cell of this glass, which learned potentials quenched from the melt and DFT then relaxed. One cell's values scatter about the glass's. Springs kept the hot anions from pairing. So fast a quench leaves more disorder than a real glass has, and the composition may really crystallise or unmix. VASP then calculated the cells in r²SCAN+rVV10 at one k-point, without spin. A learned potential proposes how the ions follow a strain or a field, and directions in which it slides are pinned. That can leave one cell's modulus a fifth too high. The moduli are Voigt's averages, an upper bound. Neighbours are counted within 1.32 times the cation's usual distance to its three nearest anions, and their means are over the cations. The mean bond length averages each kind of bond's median. The formation energy is from the elements' crystals and molecules, with no correction. The electrons' responses are plain r²SCAN's. The spectrum is of independent electrons on a finer mesh, with the empty bands raised by HSE06's shift. Tauc's line is fitted where α is 30,000 to 200,000 per cm, and no gap is given where it ends well below the cells' lowest transitions. The index is at 633 nm, from ε∞ in a finite field, with that spectrum's dispersion.", "check_against_measurements": {"summary": "Against measurements on dense films and bulk glasses of oxides and oxynitrides, this method's mean error, and its root-mean-square error in a change, were: density 1% low and 5% (45 cases); Young's modulus 18% low and 21% (29 cases); index 1% high and 3% (34 cases); dielectric constant κ 3% low and 37% (76 cases); Tauc gap 13% low and 23% (31 cases, and 1 with no value). Over amorphous materials of all sorts, they were 1% high and 2% for 50 bond lengths, and 1% high and 13% for 53 coordination numbers. No formation energy or thermal conductivity was compared.", "properties": {"density": {"bar": "met", "least_change_taken_as_resolved": "12%"}, "Young's modulus": {"bar": "missed, with an error in a change of 21% (23% among films), against a bar of 11% and 64% for predicting no change", "least_change_taken_as_resolved": "26%"}, "refractive index": {"bar": "missed, with an error in a change of 4.1% among films, against a bar of 3.5% and 19% for predicting no change", "least_change_taken_as_resolved": "7%"}, "dielectric constant κ": {"bar": "missed, with an error in a change of 37% (45% among films), against a bar of 15% and 90% for predicting no change", "least_change_taken_as_resolved": "57%"}, "Tauc gap": {"bar": "missed, with an error in a change of 23%, against a bar of 9% and 39% for predicting no change", "least_change_taken_as_resolved": "26%"}, "mean bond length": {"bar": "missed, with an error in a change of 2.7% among films, against a bar of 2% and 22% for predicting no change", "least_change_taken_as_resolved": "4%"}, "mean coordination number": {"bar": "missed, with an error in a change of 13% (15% among films), against a bar of 10% and 69% for predicting no change", "least_change_taken_as_resolved": "17%"}}}, "atoms_in_the_cell": {"Al": 13, "Hf": 5, "Mg": 6, "Nb": 11, "O": 63}, "density_g_per_cm3": 4.704, "youngs_modulus_gpa": 115.478, "mean_coordination": 5.229, "mean_bond_length_angstrom": 1.945, "formation_energy_ev_per_atom": -3.111, "static_dielectric_constant": 12.267, "refractive_index": 1.93, "tauc_gap_ev": 4.475, "bulk_modulus_gpa": 90.937, "shear_modulus_gpa": 44.816, "electronic_dielectric_constant": 3.599, "hse06_gap_between_levels_at_gamma_ev": 4.441, "failures": [], "structure_from_the_learned_potential": {"cubic_cell_side_angstrom": 10.678, "positions_angstrom": {"Al": [[4.54, 4.386, 2.271], [10.28, 2.366, 0.134], [6.823, 2.761, 3.544], [2.287, 6.364, 9.079], [8.674, 6.078, 4.939], [1.487, 9.66, 4.194], [10.591, 3.629, 6.101], [6.399, 10.312, 3.612], [4.779, 8.678, 6.177], [9.766, 3.284, 3.577], [10.252, 6.502, 7.445], [0.336, 7.104, 3.266], [4.95, 7.867, 9.0]], "Hf": [[7.863, 4.206, 0.881], [2.433, 3.314, 8.903], [1.955, 9.141, 7.109], [4.644, 1.037, 8.439], [1.257, 4.68, 0.852]], "Mg": [[7.48, 7.084, 8.113], [7.505, 1.526, 9.774], [1.067, 9.661, 1.24], [9.258, 8.902, 5.465], [5.214, 3.747, 5.655], [9.858, 10.16, 9.917]], "Nb": [[5.849, 7.035, 3.453], [3.594, 0.874, 5.46], [0.17, 1.025, 7.583], [1.909, 2.387, 3.128], [4.293, 0.271, 1.038], [5.801, 4.488, 9.021], [2.348, 5.964, 5.975], [8.74, 0.641, 2.031], [7.883, 1.093, 6.291], [6.981, 8.931, 0.581], [9.761, 6.78, 10.66]], "O": [[4.506, 2.044, 6.679], [0.29, 3.145, 2.171], [6.87, 1.038, 7.882], [3.685, 4.962, 5.414], [9.444, 7.353, 4.017], [1.449, 6.316, 4.377], [2.648, 5.129, 7.826], [1.09, 7.366, 7.663], [5.399, 9.847, 2.11], [8.382, 6.1, 1.018], [7.933, 8.015, 9.987], [8.816, 7.081, 6.488], [7.929, 9.649, 2.464], [7.992, 10.496, 0.053], [9.463, 2.26, 6.561], [3.235, 7.829, 8.982], [8.506, 2.165, 0.764], [9.852, 1.437, 9.262], [3.065, 2.459, 4.608], [0.639, 3.031, 4.571], [5.34, 3.612, 3.631], [7.33, 3.578, 9.582], [2.789, 1.298, 8.865], [0.667, 10.029, 8.495], [4.109, 10.106, 7.17], [4.499, 3.147, 8.997], [0.392, 5.237, 6.584], [1.49, 0.559, 3.354], [10.355, 8.543, 0.252], [2.758, 4.02, 2.21], [4.425, 6.097, 2.855], [9.878, 4.187, 0.145], [2.874, 4.968, 10.263], [9.356, 1.473, 3.549], [5.808, 6.347, 9.393], [5.807, 4.308, 1.006], [5.603, 8.576, 4.572], [1.695, 0.577, 6.458], [9.338, 4.445, 4.934], [8.142, 3.72, 2.824], [6.605, 7.511, 1.867], [5.438, 9.068, 10.22], [0.233, 6.188, 1.773], [3.347, 7.6, 6.305], [5.43, 1.044, 10.329], [1.302, 2.856, 10.48], [0.815, 6.156, 10.025], [5.861, 8.117, 7.474], [0.934, 2.876, 7.518], [6.874, 1.221, 2.712], [9.383, 10.545, 6.864], [1.048, 8.655, 2.866], [6.123, 4.631, 7.259], [6.96, 5.993, 4.489], [5.102, 0.498, 4.529], [3.042, 9.669, 5.018], [10.445, 0.54, 0.997], [7.058, 2.458, 5.282], [3.522, 1.602, 2.02], [7.596, 10.301, 5.078], [9.228, 6.267, 8.843], [2.846, 10.008, 0.566], [0.577, 9.042, 5.575]]}}, "structure_relaxed_by_dft": {"cubic_cell_side_angstrom": 10.647, "positions_angstrom": {"Al": [[4.539, 4.405, 2.224], [10.264, 2.35, 0.168], [6.812, 2.754, 3.533], [2.259, 6.354, 9.049], [8.651, 6.063, 4.911], [1.577, 9.539, 4.274], [10.553, 3.617, 6.095], [6.348, 10.271, 3.607], [4.679, 8.698, 6.068], [9.756, 3.256, 3.574], [10.205, 6.457, 7.439], [0.333, 7.121, 3.25], [4.915, 7.885, 8.894]], "Hf": [[7.84, 4.186, 0.873], [2.446, 3.312, 8.878], [1.975, 9.082, 7.235], [4.625, 1.042, 8.365], [1.256, 4.675, 0.856]], "Mg": [[7.432, 7.099, 8.05], [7.457, 1.533, 9.758], [1.066, 9.559, 1.161], [9.278, 8.87, 5.468], [5.133, 3.676, 5.606], [9.788, 10.12, 9.897]], "Nb": [[5.822, 7.011, 3.408], [3.476, 0.862, 5.364], [0.174, 1.019, 7.588], [1.975, 2.432, 3.16], [4.254, 0.271, 0.977], [5.778, 4.49, 8.987], [2.346, 5.944, 5.952], [8.718, 0.609, 2.046], [7.859, 1.084, 6.275], [6.935, 8.902, 0.547], [9.706, 6.732, 10.621]], "O": [[4.384, 2.043, 6.626], [0.316, 3.118, 2.179], [6.835, 1.033, 7.857], [3.714, 5.002, 5.376], [9.419, 7.351, 4.006], [1.475, 6.37, 4.346], [2.649, 5.109, 7.81], [1.057, 7.316, 7.728], [5.379, 9.856, 2.062], [8.337, 6.09, 1.04], [7.917, 8.015, 9.914], [8.787, 7.05, 6.469], [7.899, 9.589, 2.46], [7.964, 10.48, 0.077], [9.43, 2.256, 6.56], [3.186, 7.854, 8.952], [8.497, 2.148, 0.781], [9.823, 1.435, 9.257], [3.142, 2.612, 4.588], [0.655, 3.02, 4.581], [5.342, 3.616, 3.566], [7.322, 3.579, 9.545], [2.771, 1.286, 8.876], [0.635, 9.988, 8.536], [4.074, 10.076, 7.184], [4.496, 3.127, 8.961], [0.395, 5.224, 6.558], [1.831, 0.576, 3.747], [10.299, 8.497, 0.243], [2.764, 4.03, 2.216], [4.378, 6.1, 2.819], [9.843, 4.187, 0.174], [2.889, 4.979, 10.248], [9.367, 1.439, 3.568], [5.784, 6.372, 9.296], [5.782, 4.333, 0.944], [5.598, 8.577, 4.49], [1.702, 0.512, 6.503], [9.31, 4.427, 4.915], [8.136, 3.689, 2.812], [6.539, 7.481, 1.797], [5.412, 9.075, 10.127], [0.238, 6.19, 1.775], [3.327, 7.535, 6.358], [5.414, 1.059, 10.282], [1.294, 2.873, 10.445], [0.797, 6.105, 10.0], [5.813, 8.127, 7.363], [0.944, 2.855, 7.487], [6.872, 1.207, 2.711], [9.374, 10.506, 6.826], [1.01, 8.713, 2.875], [6.073, 4.569, 7.217], [6.952, 5.973, 4.421], [5.025, 0.511, 4.481], [3.146, 9.51, 5.066], [10.45, 0.528, 1.021], [7.013, 2.433, 5.264], [3.447, 1.6, 1.956], [7.552, 10.276, 5.065], [9.155, 6.197, 8.815], [2.835, 9.923, 0.524], [0.634, 8.945, 5.633]]}}, "run_times": ["melt and quench on the learned potential PET-MAD-S 1.6 (with VASP's single points, to correct its pressure), 6 runs (98 to 99 atoms): 4,863 to 6,925 s each on 4 vCPUs (AMD EPYC).", "r²SCAN+rVV10 relaxation in VASP, 6 runs (98 to 99 atoms): 264 to 543 s each on 16 vCPUs (AMD EPYC).", "r²SCAN response to a field in VASP, 4 runs (98 to 99 atoms): 1,371 to 1,803 s each on 16 vCPUs (AMD EPYC).", "r²SCAN+rVV10 force constants in VASP, 4 runs (98 to 99 atoms): 655 to 728 s each on 16 vCPUs (AMD EPYC).", "r²SCAN+rVV10 elastic constants in VASP, 6 runs (98 to 99 atoms): 654 to 1,881 s each on 16 vCPUs (AMD EPYC, Intel Xeon).", "HSE06 levels in VASP, 4 runs (98 to 99 atoms): 148 to 216 s each on 16 vCPUs (AMD EPYC, Intel Xeon).", "r²SCAN optical spectrum in VASP, 4 runs (98 to 99 atoms): 413 to 898 s each on 16 vCPUs (AMD EPYC, Intel Xeon)."]}